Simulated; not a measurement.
{"formula": "MnSnF6", "space_group": "R-3", "property": "dielectric response", "method": {"name": "r²SCAN+U (U = 1.7 eV on Mn) finite displacements for the vibrations and the Born charges, by forces and Berry phases, and HSE06 perturbation theory for the electronic permittivity, at 0 K, in its magnetic order and averaged over that order's domains", "program": "dft", "known_error": "In our tests of this method on magnetic insulators in which HSE06 gave a value, most of them with a U, the electronic permittivity was typically 5% from the measured one (12 crystals, whose mean errors reached 10%), and the static one typically 7% (15, many measured at room temperature, whose mean errors reached 21%)."}, "notes": ["Perturbation theory here doesn't take r²SCAN with spin, so the electronic permittivity is HSE06's, on the same structure.", "The indices and the reflectance, at normal incidence, hold well below the gap and above the vibrations, and the polarisability is by Clausius and Mossotti's relation. A single permittivity is a mean over directions, and the single index and the reflectance follow from the mean electronic permittivity. The principal indices are listed lowest first, and the birefringence is their spread.", "Tensors have x along a and y in the plane of a and b, and a Born tensor is that of the atom at its site's listed position, with a row for each direction of the field.", "The listed frequencies are harmonic, at Γ and transverse, with each degenerate set given once. Stability away from Γ wasn't calculated.", "The values leave out spin–orbit coupling.", "The remaining notes are on the crystal's structure and ground state.", "In our tests on five chlorides and bromides, the gap in r²SCAN with a U was up to 1.5 eV too narrow. We have tested no fluoride, whose gap may be several eV too narrow.", "r²SCAN+U can choose the wrong magnetic order, or give one to a crystal that really has none."], "structure": {"cell": {"a": 5.291, "c": 14.319}, "sites": [["Mn", "3a", 0, 0, 0], ["Sn", "3b", 0, 0, 0.5], ["F", "18f", 0.0121, 0.3842, 0.2468]], "relaxed_in": "r²SCAN+U (U = 1.7 eV on Mn)", "starting_structure": "a calculated one from the Materials Project"}, "values": {"static_permittivity": 5.56, "electronic_permittivity": 2.13, "ionic_permittivity": 3.43, "refractive_index": 1.46, "principal_refractive_indices": [1.454, 1.454, 1.468], "birefringence": 0.013, "reflectance_below_the_gap": 0.035, "electronic_polarisability_Å3_per_formula_unit": 7.55, "static_permittivity_tensor": [[5.37, 0, 0], [0, 5.37, 0], [0, 0, 5.93]], "electronic_permittivity_tensor": [[2.12, 0, 0], [0, 2.12, 0], [0, 0, 2.15]], "born_charges_e": [{"site": "Mn", "mean": 2.45, "tensor": [[2.39, -0.2, 0], [0.2, 2.39, 0], [0, 0, 2.56]]}, {"site": "Sn", "mean": 3.79, "tensor": [[3.77, 0.25, 0], [-0.25, 3.77, 0], [0, 0, 3.84]]}, {"site": "F", "mean": -1.04, "tensor": [[-1.13, -0.28, 0.41], [-0.27, -0.93, 0.29], [0.41, 0.28, -1.07]]}], "infrared_active_frequencies_cm-1": [140, 157, 177, 195, 291, 294, 550, 551], "permittivity_that_each_adds": [0.55, 0.45, 0.85, 0.58, 0.44, 0.03, 0.34, 0.2], "other_optical_frequencies_cm-1": [104, 184, 247, 262, 460, 597], "highest_polar_longitudinal_frequency_cm-1": 634}, "ground_state": {"method": "r²SCAN+U", "program": "dft", "energy_above_hull_meV_per_atom": 0, "magnetic_order": "antiferromagnetic"}, "notes_on_the_results": {"notes": ["Of the 3.43 that the ions add to the mean permittivity, 0.85 comes from the vibration at 177 cm⁻¹ (kinetic energy 44% F, 36% Mn and 20% Sn), 0.58 from that at 195 cm⁻¹ (79% F and 19% Sn) and 0.55 from that at 140 cm⁻¹ (89% F and 11% Mn). The polar vibrations' mean frequency, weighted by what each adds and taken over inverse squares, is 190 cm⁻¹.", "The lowest optical vibration's kinetic energy is 100% F, and the highest one's 100% F.", "The structure's symmetry forbids piezoelectricity.", "For comparison, the crystal was relaxed again and calculated wholly in PBEsol, with a U of 3.9 eV on Mn. Its volume there is 5.2% larger. That gives a mean electronic permittivity of 2.30 and a static one of 5.88, with the lowest vibration at 82 cm⁻¹. That relaxation, and any run in PBEsol with phonons or Berry phases, count in this record's times, but not in its values."]}, "run_times": {"this_property": ["r²SCAN+U finite-difference Γ-point phonons with their ground state (16 atoms, 48 k-points, spin-polarised): 18 min on 16 vCPUs (AMD EPYC).", "r²SCAN+U single point with Berry-phase polarisation, 25 runs (16 atoms, 60 k-points, spin-polarised): 35 to 63 s each on 16 vCPUs (AMD EPYC), summing to 22 min.", "HSE06 single point (16 atoms, 12 k-points, spin-polarised): 14 s on 16 vCPUs (AMD EPYC).", "HSE06 DFPT permittivity and Born charges with their ground state (16 atoms, 12 k-points, spin-polarised): 5.4 min on 16 vCPUs (AMD EPYC).", "PBEsol+U single point (16 atoms, 48 k-points, spin-polarised): 9 s on 4 vCPUs (AMD EPYC).", "PBEsol+U single point (16 atoms, 168 k-points, spin-polarised): 14 s on 16 vCPUs (AMD EPYC).", "PBEsol+U relaxation (16 atoms, 48 k-points, spin-polarised, 8 steps): 15 s on 16 vCPUs (AMD EPYC).", "PBEsol+U single point with band energies, 2 runs (16 atoms, 168 k-points, spin-polarised): 15 s (bands at 37 k-points) and 17 s (bands at 151 k-points) on 16 vCPUs (AMD EPYC).", "PBEsol+U DFPT Γ-point phonons, permittivity and Born charges with their ground state (16 atoms, 64 k-points, 64-point k-mesh for the field's response in a reduced basis, spin-polarised): 14 min on 16 vCPUs (AMD EPYC).", "Together these used 16 vCPU-hours."]}}